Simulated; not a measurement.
{"formula": "LaMg2Zn2In2", "space_group": "R-3m", "property": "Bader charges", "method": {"name": "r²SCAN, with Bader's analysis of the density", "program": "our DFT code", "known_error": "In our tests on over 100 crystals, our DFT code's and VASP's mean charges of an element differed by 0.01 e in the median, and by about 0.3 e at most, in perchlorates, where our DFT code's match a calculation with all the electrons."}, "notes": ["A Bader charge is not an oxidation state: in a salt it's usually smaller, and in an alloy it also counts how the atoms share the space.", "Our own script averages the atoms' charges, and gives any maximum of the density on a bond between two like atoms of a non-metal or metalloid to those atoms.", "Electrons between the atoms, as in an electride, count as an atom's unless the density has a maximum there."], "structure": {"cell": {"a": 4.64, "c": 26.354}, "sites": [["La", "3a", 0, 0, 0], ["Mg", "6c", 0, 0, 0.135], ["Zn", "6c", 0, 0, 0.4053], ["In", "6c", 0, 0, 0.2505]], "relaxed_in": "r²SCAN", "starting_structure": "a calculated one from the Alexandria database"}, "values": {"mean_charges_e": {"La": 1.38, "Mg": 1.39, "Zn": -0.52, "In": -1.56}, "mean_basin_volumes_Å3": {"La": 24.4, "Mg": 9.1, "Zn": 22.9, "In": 37.7}}, "ground_state": {"method": "r²SCAN", "program": "our DFT code", "energy_above_hull_meV_per_atom": 36, "magnetic_order": "none"}, "run_times": {"this_property": ["Our DFT code, r²SCAN single point with Bader charges (7 atoms, 578 k-points): 20 s on 4 vCPUs (AMD EPYC)."]}}